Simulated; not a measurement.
{"formula": "CsTbSiS4", "space_group": "P2_12_12_1", "property": "electronic permittivity and Born charges", "method": {"name": "HSE06 perturbation theory, with the ions held, on the structure from r²SCAN+rVV10", "program": "our DFT code", "known_error": "In our tests of HSE06 on 19 crystals without moments, the electronic permittivity was typically 2% from the measured one, and at worst 35% too low, but no tested crystal had 4f in the core."}, "notes": ["The indices and the reflectance, at normal incidence, hold well below the gap and above the vibrations, and the polarisability is by Clausius and Mossotti's relation. A single permittivity is a mean over directions, and the single index and the reflectance follow from the mean electronic permittivity. The principal indices are listed lowest first, and the birefringence is their spread.", "Tensors have x along a and y in the plane of a and b, and a Born tensor is that of the atom at its site's listed position, with a row for each direction of the field. An element's sites are numbered in the structure's order.", "The structure's stability wasn't tested in HSE06.", "The remaining notes are on the crystal's structure and ground state.", "Tb is calculated as trivalent, with its 4f electrons held in the core, so their moment and levels are left out. Its PAW file is pslibrary's, regenerated with an added f projector that was set by agreement with VASP.", "The gap in r²SCAN+rVV10 is usually too narrow, but the 4f levels that are left out, above all Pr's and Tb's, can really lie inside a wide gap, and make the real one narrower still."], "caution": "Some of these results are doubtful; see the notes after them.", "structure": {"cell": {"a": 6.318, "b": 6.667, "c": 17.575}, "sites": [["Cs", "4a", -0.0016, 0.01, 0.0315], ["Tb", "4a", 0.2072, 0.5177, 0.7281], ["Si", "4a", 0.2102, 0.0196, 0.3337], ["S", "4a", 0.0547, 0.5153, 0.0945], ["S", "4a", 0.0666, 0.7477, 0.8544], ["S", "4a", 0.1043, 0.246, 0.8456], ["S", "4a", 0.111, 0.0722, 0.2202]], "relaxed_in": "r²SCAN+rVV10", "starting_structure": "a measured one from the Crystallography Open Database"}, "values": {"electronic_permittivity": 4.22, "refractive_index": 2.05, "principal_refractive_indices": [1.936, 2.091, 2.128], "birefringence": 0.192, "reflectance_below_the_gap": 0.119, "electronic_polarisability_Å3_per_formula_unit": 22.9, "electronic_permittivity_tensor": [[4.53, 0, 0], [0, 4.37, 0], [0, 0, 3.75]], "born_charges_e": [{"site": "Cs", "mean": 1.46, "tensor": [[1.17, -0.01, -0.03], [-0.01, 1.3, 0.04], [-0.02, 0.05, 1.91]]}, {"site": "Tb", "mean": 3.35, "tensor": [[4.24, -0.02, 0.16], [-0.07, 3.58, -0.03], [-0.09, 0.16, 2.22]]}, {"site": "Si", "mean": 2.35, "tensor": [[2.99, -0.09, 0.04], [-0.05, 2.47, -0.4], [-0.32, -0.06, 1.6]]}, {"site": "S1", "mean": -1.76, "tensor": [[-2.33, 0.07, 0.16], [0.1, -1.17, 0.03], [0.29, 0.06, -1.79]]}, {"site": "S2", "mean": -1.76, "tensor": [[-1.9, -0.04, 0.01], [-0.04, -2.08, -0.2], [-0.03, -0.07, -1.29]]}, {"site": "S3", "mean": -1.83, "tensor": [[-1.94, 0.11, -0.2], [0.1, -2.34, 0.26], [-0.13, 0.18, -1.21]]}, {"site": "S4", "mean": -1.81, "tensor": [[-2.22, -0.36, -0.23], [-0.36, -1.76, 0.38], [-0.13, 0.2, -1.44]]}]}, "ground_state": {"method": "r²SCAN+rVV10", "program": "our DFT code", "energy_above_hull_meV_per_atom": 0, "magnetic_order_without_4f_moments": "none"}, "notes_on_the_results": {"notes": ["The field's k-mesh was a little too coarse. So HSE06's response is corrected by two thirds of the change that r²SCAN shows from that mesh to a converged one, since HSE06's electronic permittivity changed by about that share in our tests. Uncorrected, the mean electronic permittivity is 4.19."]}, "run_times": {"this_property": ["Our DFT code, HSE06 single point (28 atoms, 9 k-points): 2.7 min on 16 vCPUs (AMD EPYC).", "Our DFT code, HSE06 DFPT permittivity and Born charges with their ground state (28 atoms, 9 k-points): 16 min on 32 vCPUs (AMD EPYC).", "Our DFT code, r²SCAN DFPT permittivity and Born charges with their ground state, 2 runs (28 atoms): 2.4 min (9 k-points) and 6.3 min (12 k-points, 72-point k-mesh for the field's response in a reduced basis) on 16 vCPUs (AMD EPYC).", "Together these used 11 vCPU-hours."]}}